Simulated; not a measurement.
{"material": "amorphous SiO₂/largely crystalline HfO₂ with an oxide layer of 50% Sr and 50% Zr", "family": "dipole layers between amorphous silica and largely crystalline hafnia", "design": {"dopant": "Zr", "codopant": "Sr", "share": 50}, "added_cations_1e14_per_cm2": {"Sr": 3.63, "Zr": 3.63}, "method": "Learned potentials made this structure. NEP89 quenched the two films, and PET-MAD relaxed them, and then, with every mass set to 25 u, melted the middle of the stack at 5000 K, held it at 3200 K for 4.5 ps, cooled it to 1400 K in 9 ps and then to 100 K, and relaxed it. r²SCAN at 500 eV (PAW, Γ point, dipole correction) then relaxed it for up to 12 steps, towards 0.12 eV/Å. Atoms tagged 0 stayed where the potentials put them, and those tagged 2 moved as one body. The undoped stacks' and crystalline oxides' values were calculated beforehand in the DFT code, with the same PAW files. A threshold shift is the vacuum step of a blank, which is the same stack with a layer of HfO₂, less this stack's.", "check_against_measurements": "This method missed its check: for six elements, differences between mean shifts were 0.32 V off, where 0.25 was allowed and predicting no change gives 0.44. That supports a large change's direction, and not its size. The other quantities are unchecked. Measured with Sr alone, in other stacks: the most negative of five caps of unknown dose (Kirsch et al., Applied Physics Letters, 2008), whose shifts were 0.25 to 0.6 V in size (Sivasubramani et al., VLSI Symposium 2007). No measured shift was compared for Zr.", "limits": "There is no silicon channel, gate metal or fixed charge, and the layer was put at the interface by hand. The potentials have no explicit long-range electrostatics. PET-MAD's energies favour large dipoles more than r²SCAN's do, so it probably exaggerates differences between layers. The slab's free faces can set its gap. The melt's height is fixed by an assumed volume for each oxide, which the added thickness mostly repeats.", "note": "This is one small glass. Its step scatters from glass to glass by 0.6 to 1.2 V, depending on the layer, so only the mean of many is a prediction. A state's shares are as the DFT code divides it among the atoms, and another division would give other shares.", "zero_of_the_shifts": "The blank only adds HfO₂ to HfO₂, which should shift nothing, yet its vacuum step lies 0.26 ± 0.05 V from that of the stack with no layer, for an unknown cause. So the zero of these shifts is unsure by about that much, and those from the blank were mostly more negative than the measured ones.", "threshold_shift_of_all_cells_V": {"mean": -0.602, "standard_error": 0.078, "cells": 128, "mean_from_the_stack_with_no_layer": -0.338}, "r2SCAN": {"vacuum_step_hafnia_less_silica_eV": -0.718, "slab_gap_eV": 4.245, "highest_filled_state_shares": {"O": 0.95, "Si": 0.0, "Hf": 0.05, "Sr": 0.0, "Zr": 0.0}, "lowest_empty_state_shares": {"O": 0.34, "Si": 0.01, "Hf": 0.12, "Sr": 0.01, "Zr": 0.52}, "threshold_shift_V": -1.188, "largest_force_left_eV_per_angstrom": 0.076, "dopants": {"Sr": {"effective_coordination_number": 6.41, "oxygen_bond_angstrom": 2.57, "share_of_its_oxygens_on_Si": 0.46, "share_of_its_oxygens_on_Hf": 0.54}, "Zr": {"effective_coordination_number": 5.89, "oxygen_bond_angstrom": 2.11, "share_of_its_oxygens_on_Si": 0.42, "share_of_its_oxygens_on_Hf": 0.53}}, "Si_O_Si_bridges": 43, "oxygens_on_one_Si": 10, "O_O_bonds": 0}, "structure_from_the_learned_potentials": {"cell_angstrom": [10.5, 10.5, 29.0], "elements": "O O O O O Si O Si O O O O Si O Si O Si O Si O O O O Si O Si Si Si O Si O O O Si O Si Si O Si Si O O Si O O Si O Si O O O O O O O Si Si O O O O Si O O O O O O Si O O Si O Hf O O O O Hf Hf O O Hf O O Hf O O Hf O Hf O O O O O Hf O Hf O O O O O O O Hf O O O Hf Hf Hf O O Hf O Hf Hf O O O Hf Hf Hf O O O O O O Hf Hf Hf O O Hf O O O O O O Hf Sr O O Zr O Sr Zr O O O Zr O O Sr Sr O O Zr O O", "tags": "00010111010101100110000000010110111000000010110111001100010111111011110112222121121122112121222212112222122121122112121222111122211211121111121211111111111111111111", "positions_angstrom": [[1.98, 3.914, 8.174], [7.871, 2.614, 8.291], [5.545, 5.747, 6.795], [5.146, 7.966, 10.612], [4.013, 0.08, 6.215], [2.393, 0.271, 12.38], [4.917, 5.369, 13.461], [3.307, 3.037, 12.456], [9.98, 6.447, 5.414], [7.472, 8.659, 14.18], [4.756, 4.007, 8.563], [3.676, 3.354, 10.902], [0.583, 4.335, 8.903], [7.067, 9.667, 10.2], [3.636, 7.262, 10.6], [0.914, 9.46, 9.153], [7.845, 2.907, 6.676], [2.128, 1.892, 12.613], [2.431, 9.941, 9.552], [8.814, 4.104, 6.155], [8.344, 1.584, 5.841], [6.611, 7.559, 8.473], [1.002, 4.284, 5.76], [5.262, 9.753, 6.831], [1.362, 9.98, 6.639], [8.335, 0.04, 6.363], [10.143, 5.045, 6.254], [10.211, 9.823, 13.109], [5.351, 8.254, 6.208], [8.264, 3.752, 13.636], [7.875, 2.422, 14.471], [2.798, 0.661, 8.467], [9.675, 3.651, 12.752], [7.727, 0.19, 11.333], [6.971, 3.959, 12.685], [9.176, 7.733, 6.052], [5.084, 4.227, 6.994], [10.095, 8.07, 7.349], [2.203, 3.553, 6.585], [0.196, 9.522, 7.704], [6.27, 3.27, 6.426], [4.989, 9.603, 8.418], [6.142, 5.309, 12.357], [9.394, 0.018, 7.618], [8.34, 1.517, 10.59], [4.358, 4.528, 10.014], [2.123, 1.965, 6.28], [3.316, 5.811, 13.452], [8.97, 9.955, 12.072], [6.94, 6.661, 12.616], [6.756, 10.362, 6.703], [8.835, 9.25, 5.434], [3.32, 6.975, 12.196], [2.875, 8.372, 9.749], [10.26, 2.956, 9.076], [2.582, 0.539, 6.868], [6.294, 7.138, 6.925], [3.446, 5.865, 9.82], [7.734, 7.048, 6.244], [2.823, 6.315, 14.85], [8.581, 4.177, 10.476], [9.764, 4.796, 11.458], [9.55, 6.166, 12.219], [2.578, 4.381, 13.045], [3.038, 0.13, 10.898], [10.331, 5.324, 7.856], [5.622, 5.105, 10.846], [0.592, 4.881, 10.463], [8.739, 2.772, 9.637], [6.585, 0.469, 12.45], [3.7, 4.014, 6.177], [5.992, 8.736, 9.425], [7.345, 2.588, 17.861], [1.964, 7.603, 22.059], [5.462, 0.92, 23.586], [0.214, 1.234, 21.76], [5.46, 3.727, 23.524], [1.913, 5.085, 19.281], [8.965, 2.353, 22.054], [5.397, 1.511, 18.093], [7.151, 5.428, 18.117], [1.962, 0.921, 23.581], [3.517, 3.97, 19.456], [5.444, 10.108, 15.168], [5.465, 8.98, 23.532], [5.465, 7.604, 22.063], [5.896, 7.201, 16.133], [1.953, 7.97, 19.941], [3.715, 10.269, 23.158], [0.113, 2.487, 17.76], [0.215, 10.271, 23.156], [9.03, 5.133, 19.778], [3.713, 1.235, 21.766], [8.964, 6.168, 23.584], [5.459, 6.167, 23.586], [7.218, 9.012, 21.581], [1.891, 1.364, 18.115], [0.213, 6.487, 21.764], [8.917, 1.119, 17.96], [5.509, 7.87, 19.935], [1.962, 6.167, 23.579], [3.713, 6.488, 21.764], [1.96, 3.728, 23.519], [7.213, 6.488, 21.771], [5.442, 2.106, 16.061], [3.707, 3.757, 21.569], [0.211, 5.016, 23.148], [5.331, 0.022, 19.736], [0.213, 9.008, 21.578], [1.884, 8.912, 15.896], [0.189, 4.013, 19.269], [3.71, 5.017, 23.15], [5.462, 2.353, 22.057], [8.985, 2.555, 19.854], [2.181, 1.305, 15.986], [7.215, 10.27, 23.162], [5.527, 2.875, 19.793], [1.962, 2.352, 22.05], [7.062, 9.415, 19.551], [1.967, 8.978, 23.528], [8.962, 3.729, 23.523], [0.208, 3.758, 21.566], [3.285, 10.226, 15.694], [5.506, 6.884, 18.078], [0.29, 9.139, 19.457], [6.829, 0.053, 17.767], [7.212, 3.762, 21.571], [7.214, 1.238, 21.772], [8.965, 8.98, 23.536], [4.476, 5.187, 18.154], [8.872, 7.518, 16.0], [7.212, 5.018, 23.155], [7.44, 3.851, 19.458], [3.64, 9.248, 19.45], [9.088, 7.815, 19.941], [8.968, 0.921, 23.583], [8.995, 6.581, 18.246], [1.84, 2.6, 19.869], [0.066, 7.957, 17.816], [7.322, 8.068, 18.07], [3.769, 0.106, 17.678], [3.722, 9.011, 21.576], [8.894, 10.373, 19.503], [8.965, 7.607, 22.064], [6.182, 4.501, 16.009], [10.199, 8.374, 13.881], [1.023, 9.961, 12.172], [8.601, 7.022, 13.885], [3.866, 8.008, 17.902], [2.06, 6.515, 17.178], [10.354, 9.124, 16.015], [10.343, 5.235, 17.63], [1.979, 10.452, 19.577], [3.577, 2.598, 18.03], [5.996, 1.453, 14.258], [8.343, 5.029, 14.639], [10.411, 0.313, 14.356], [0.592, 2.547, 14.754], [5.398, 8.646, 13.064], [4.561, 2.5, 13.316], [3.34, 10.23, 13.56], [7.066, 8.948, 16.124], [8.718, 10.319, 16.317], [0.289, 10.475, 17.727]]}, "structure_after_r2SCAN": {"cell_angstrom": [10.5, 10.5, 29.0], "elements": "O O O O O Si O Si O O O O Si O Si O Si O Si O O O O Si O Si Si Si O Si O O O Si O Si Si O Si Si O O Si O O Si O Si O O O O O O O Si Si O O O O Si O O O O O O Si O O Si O Hf O O O O Hf Hf O O Hf O O Hf O O Hf O Hf O O O O O Hf O Hf O O O O O O O Hf O O O Hf Hf Hf O O Hf O Hf Hf O O O Hf Hf Hf O O O O O O Hf Hf Hf O O Hf O O O O O O Hf Sr O O Zr O Sr Zr O O O Zr O O Sr Sr O O Zr O O", "tags": "00010111010101100110000000010110111000000010110111001100010111111011110112222121121122112121222212112222122121122112121222111122211211121111121211111111111111111111", "positions_angstrom": [[1.98, 3.914, 8.174], [7.871, 2.614, 8.291], [5.545, 5.747, 6.795], [5.16, 7.991, 10.605], [4.013, 0.08, 6.215], [2.458, 0.301, 12.277], [4.822, 5.379, 13.44], [3.218, 3.083, 12.311], [9.98, 6.447, 5.414], [7.561, 8.932, 13.874], [4.756, 4.007, 8.563], [3.468, 3.441, 10.755], [0.583, 4.335, 8.903], [7.068, 9.72, 10.13], [3.649, 7.3, 10.553], [0.914, 9.46, 9.153], [7.845, 2.907, 6.676], [2.085, 1.905, 12.463], [2.437, 9.955, 9.553], [8.814, 4.104, 6.155], [8.344, 1.584, 5.841], [6.611, 7.559, 8.473], [1.002, 4.284, 5.76], [5.262, 9.753, 6.831], [1.362, 9.98, 6.639], [8.335, 0.04, 6.363], [10.143, 5.045, 6.254], [10.3, 9.873, 12.821], [5.351, 8.254, 6.208], [8.351, 3.957, 13.666], [8.18, 2.564, 14.44], [2.798, 0.661, 8.467], [9.685, 3.911, 12.678], [7.763, 0.245, 11.23], [6.911, 3.99, 12.86], [9.176, 7.733, 6.052], [5.084, 4.227, 6.994], [10.095, 8.07, 7.349], [2.203, 3.553, 6.585], [0.196, 9.522, 7.704], [6.27, 3.27, 6.426], [4.989, 9.603, 8.418], [6.074, 5.324, 12.38], [9.394, 0.018, 7.618], [8.368, 1.6, 10.568], [4.317, 4.56, 9.974], [2.123, 1.965, 6.28], [3.229, 5.846, 13.379], [9.057, 9.965, 11.802], [6.845, 6.687, 12.636], [6.756, 10.362, 6.703], [8.835, 9.25, 5.434], [3.284, 6.978, 12.12], [2.888, 8.394, 9.7], [10.26, 2.956, 9.076], [2.582, 0.539, 6.868], [6.294, 7.138, 6.925], [3.507, 5.938, 9.717], [7.734, 7.048, 6.244], [2.752, 6.381, 14.752], [8.55, 4.272, 10.407], [9.718, 4.974, 11.356], [9.451, 6.384, 12.013], [2.498, 4.403, 12.981], [3.188, 0.147, 10.836], [10.331, 5.324, 7.856], [5.579, 5.016, 10.885], [0.58, 4.958, 10.42], [8.736, 2.84, 9.621], [6.669, 0.605, 12.35], [3.7, 4.014, 6.177], [6.001, 8.751, 9.411], [7.4, 3.155, 17.537], [2.021, 8.221, 21.694], [5.519, 1.538, 23.221], [0.271, 1.851, 21.395], [5.518, 4.345, 23.159], [1.928, 5.649, 19.021], [9.022, 2.971, 21.688], [5.475, 2.088, 17.787], [7.109, 6.009, 17.833], [2.019, 1.538, 23.216], [3.542, 4.543, 19.1], [5.551, 10.522, 14.941], [5.522, 9.598, 23.167], [5.522, 8.222, 21.698], [5.909, 7.688, 15.744], [2.061, 8.566, 19.537], [3.772, 10.886, 22.793], [0.187, 3.01, 17.341], [0.272, 10.888, 22.791], [9.071, 5.71, 19.448], [3.77, 1.852, 21.401], [9.021, 6.785, 23.218], [5.516, 6.784, 23.221], [7.275, 9.63, 21.216], [1.976, 1.91, 17.746], [0.27, 7.104, 21.399], [8.972, 1.663, 17.546], [5.494, 8.477, 19.55], [2.019, 6.784, 23.214], [3.77, 7.105, 21.398], [2.017, 4.345, 23.154], [7.27, 7.106, 21.406], [5.546, 2.591, 15.732], [3.764, 4.374, 21.204], [0.268, 5.634, 22.783], [5.447, 0.638, 19.432], [0.27, 9.625, 21.213], [1.907, 9.206, 15.655], [0.22, 4.555, 18.91], [3.767, 5.635, 22.785], [5.519, 2.97, 21.692], [9.067, 3.145, 19.486], [2.308, 1.541, 15.672], [7.272, 10.888, 22.797], [5.559, 3.501, 19.428], [2.019, 2.97, 21.685], [7.158, 10.001, 19.192], [2.024, 9.596, 23.162], [9.019, 4.346, 23.157], [0.266, 4.376, 21.2], [3.419, 10.42, 15.601], [5.518, 7.493, 17.708], [0.349, 9.73, 19.1], [6.92, 0.633, 17.421], [7.269, 4.379, 21.206], [7.271, 1.856, 21.407], [9.022, 9.597, 23.17], [4.401, 5.871, 17.818], [8.894, 7.895, 15.786], [7.269, 5.635, 22.79], [7.497, 4.43, 19.114], [3.722, 9.874, 19.113], [9.076, 8.443, 19.59], [9.025, 1.539, 23.218], [9.014, 7.123, 17.921], [1.914, 3.171, 19.49], [0.097, 8.461, 17.553], [7.331, 8.619, 17.723], [3.854, 0.751, 17.472], [3.779, 9.628, 21.211], [8.968, 10.977, 19.124], [9.022, 8.224, 21.699], [5.983, 5.007, 15.792], [10.278, 8.486, 13.678], [1.139, 9.94, 11.921], [8.606, 7.232, 13.734], [3.996, 8.803, 17.353], [2.093, 7.032, 16.993], [10.421, 9.486, 15.705], [10.37, 5.771, 17.312], [2.03, 11.046, 19.248], [3.638, 3.238, 17.604], [6.136, 1.837, 14.013], [8.37, 5.287, 14.578], [10.495, 0.448, 13.998], [0.621, 2.695, 14.497], [5.376, 8.791, 13.022], [4.542, 2.561, 13.027], [3.359, 10.266, 13.479], [7.168, 9.427, 15.791], [8.808, 10.721, 15.993], [0.367, 10.995, 17.365]]}, "run_times": ["melt and quench of 2 cells with the learned potential PET-MAD, 64 runs (164 atoms): 3,184 to 4,962 s each on 4 vCPUs (AMD EPYC, Intel Xeon).", "r²SCAN relaxation, 128 runs (164 atoms): 120 to 1,260 s each on 16 vCPUs (AMD EPYC, Intel Xeon).", "HSE06 single point, 4 runs (164 atoms): 461 to 1,024 s each on 16 vCPUs (AMD EPYC, Intel Xeon)."]}